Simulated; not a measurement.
{"material": "amorphous Sb₅₀S₅₀", "nominal_atomic_percent": {"S": 50.0, "Sb": 50.0}, "how_its_cells_were_made": "A learned potential (a NEP) cooled 6 melts of about 100 atoms (starting temperature 1200 K) at 0.7 K/ps, under 0.3 GPa, and another, PET-MAD, annealed them. VASP, in r²SCAN+rVV10 without spin, then relaxed each glass's atoms and volume at 0 K. The melts were cooled under a load, which was chosen to bring six trial glasses near their measured densities. So fast a quench leaves more disorder than a real glass has, and the composition may really crystallise or unmix.", "cell": "Number 4 of 6. One cell's values scatter about the glass's.", "atoms_in_the_cell": {"S": 50, "Sb": 50}, "structure": {"method": "A learned potential's quench, last relaxed in r²SCAN+rVV10 by our DFT code.", "cubic_cell_side_angstrom": 14.145, "positions_angstrom": {"S": [[0.1, 5.56, 4.5], [9.59, 11.58, 10.61], [11.11, 4.57, 2.21], [4.27, 5.61, 4.25], [11.11, 1.14, 13.83], [2.7, 9.52, 12.35], [13.74, 9.26, 5.5], [10.37, 7.54, 0.6], [4.74, 7.07, 9.76], [7.2, 8.13, 5.61], [10.8, 4.34, 12.35], [7.59, 3.55, 10.63], [12.02, 4.11, 8.91], [4.78, 14.14, 9.17], [10.16, 12.74, 1.99], [13.74, 2.97, 13.69], [6.26, 5.59, 13.32], [12.63, 10.26, 8.67], [2.04, 8.22, 3.42], [13.19, 10.23, 13.24], [8.39, 1.85, 1.67], [13.34, 0.98, 7.55], [2.1, 9.19, 8.49], [3.2, 0.21, 1.18], [2.93, 13.17, 12.03], [2.02, 12.81, 7.27], [1.61, 11.88, 3.5], [8.12, 13.12, 8.02], [10.46, 7.61, 7.32], [6.45, 1.76, 5.36], [5.03, 2.1, 12.62], [6.9, 9.09, 0.34], [2.28, 4.33, 11.69], [2.24, 2.3, 8.46], [8.08, 13.31, 13.33], [8.74, 4.02, 7.33], [1.37, 2.22, 4.78], [12.84, 13.36, 11.27], [11.81, 13.25, 5.2], [5.17, 10.46, 7.67], [9.05, 11.19, 5.0], [9.88, 1.19, 10.45], [5.1, 3.75, 7.95], [11.81, 7.38, 10.59], [6.08, 11.2, 11.22], [2.32, 5.84, 7.2], [8.35, 7.95, 11.49], [7.76, 6.27, 2.74], [11.72, 3.11, 5.36], [13.77, 0.59, 2.31]], "Sb": [[1.08, 0.26, 8.99], [8.17, 0.04, 4.9], [6.05, 7.91, 12.43], [14.12, 4.97, 12.35], [10.51, 7.45, 4.85], [10.3, 5.42, 10.14], [11.05, 13.38, 9.56], [6.51, 4.49, 4.2], [4.2, 7.15, 6.15], [10.31, 0.91, 3.05], [3.06, 6.38, 0.02], [2.26, 6.89, 9.37], [9.12, 5.42, 0.86], [2.93, 3.96, 1.48], [7.14, 2.46, 8.43], [7.24, 9.16, 7.89], [12.08, 2.26, 11.74], [0.25, 6.64, 0.59], [4.03, 0.1, 6.78], [9.41, 11.13, 7.72], [0.27, 13.94, 4.58], [5.68, 3.08, 1.81], [6.11, 5.97, 8.0], [0.07, 4.26, 2.4], [4.1, 8.1, 2.1], [11.62, 12.79, 13.42], [13.18, 7.62, 3.72], [9.96, 4.61, 4.39], [0.14, 13.3, 0.39], [11.28, 11.43, 3.76], [10.69, 2.5, 7.53], [5.97, 12.18, 6.09], [5.34, 4.2, 11.41], [0.35, 8.6, 12.02], [1.96, 10.03, 5.11], [0.58, 10.55, 9.89], [6.76, 13.28, 2.48], [4.66, 0.88, 3.33], [12.71, 7.82, 8.31], [0.47, 3.09, 6.85], [4.01, 11.96, 10.09], [4.45, 12.83, 13.9], [2.95, 10.31, 0.49], [8.65, 1.51, 13.34], [5.27, 11.04, 3.56], [9.15, 9.22, 13.45], [0.19, 10.59, 1.41], [7.74, 9.53, 3.62], [2.57, 2.3, 13.22], [7.59, 13.14, 10.79]]}}, "density": {"method": "The volume that VASP's r²SCAN+rVV10 gave after the learned potential's quench.", "known_error": "It was about 4% under the measured density in 32 chalcogenide glasses and films.", "g_per_cm3": 4.51}, "thermal_conductivity": {"method": "Calculated by the harmonic theory of Allen and Feldman, in r²SCAN+rVV10 without spin, by our plane-wave PAW DFT code. That relaxed the cell's atoms again at its volume, to 0.003 eV/Å, and found its force constants by perturbation theory, at 300 eV and Γ. They were interpolated to 4×4×4 wavevectors, with the long-ranged forces of the Born charges. A mode's diffusivity sums its couplings to the others by the heat flux, and we gave that sum's delta function a Gaussian's standard deviation of 0.42 meV, which is four spacings of the lower half of the modes. The modes have Bose–Einstein statistics, and the structure is frozen at every temperature. Anharmonicity, the long free paths of sound waves, any electrons' heat and a film's interfaces are left out.", "known_error": "It usually reads low, and it failed its check on changes. For about 35 chalcogenide glasses and films at room temperature, it gave a median of about 0.75 of the measured value, and 0.6 to 1.15 for eight in ten. Most bulk selenides read about 0.7, as did Ge₂Sb₂Te₅, the best-measured film, while one laboratory's films and two Te-rich glasses mostly read high. It followed the changes among bulk Ge–Ga–Se glasses, but among like tellurides it did worse than assuming none. Other temperatures are unchecked, and many such glasses soften or crystallise below 600 K.", "at_300_k_w_per_m_k": 0.191, "along_x_y_and_z_at_300_k_w_per_m_k": [0.194, 0.176, 0.202], "by_temperature_w_per_m_k": {"100 K": 0.156, "150 K": 0.174, "200 K": 0.183, "250 K": 0.188, "300 K": 0.191, "400 K": 0.194, "500 K": 0.195, "600 K": 0.196}}, "dielectric_response": {"method": "Perturbation theory in r²SCAN+rVV10 by our DFT code, on one shifted k-point, with the ions' part from the harmonic modes at Γ. One soft mode can dominate that part in a cell.", "known_error": "These weren't checked against measurements, and defect levels in a quenched cell's gap can inflate them. In 99 chalcogenide cells the electronic constant was a median 6% above that of a method in VASP, and the static one 9%. In this cell, the program warned that the k-points may be too few for this response.", "electronic_dielectric_constant": 11.1, "static_dielectric_constant": 28.7, "mean_born_charges_e": {"S": -2.35, "Sb": 2.35}}, "run_times": ["r²SCAN+rVV10 relaxation, perturbation theory with a field and Allen–Feldman sums in our DFT code (100 atoms): 827 s on 16 vCPUs (AMD EPYC)."]}